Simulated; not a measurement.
{"formula": "TmCu3Mn4O12", "space_group": "Im-3", "property": "magnetic moments under pressure", "method": {"name": "r²SCAN+U (U = 1.7 eV on Mn), from cells of slightly less and more volume with the shape and atoms relaxed, at 0 K", "program": "our DFT code", "known_error": "In our tests of r²SCAN on three strongly magnetic metals, the net moment's fall with pressure was within 12% of the measured one in two of them, but three times too small in YFe₂, and in 29 crystals whose d ln m/d ln V was 1 or more, another meta-GGA found no magnetic order in half, and typically differed by a factor of two in the rest; none of those tests used our PAW files with 4f in the core."}, "notes": ["The remaining notes are on the crystal's structure and ground state.", "Tm is calculated as trivalent, with its 4f electrons held in the core, so their moment and levels are left out. Its PAW file is pslibrary's, regenerated with an added f projector that was set by agreement with VASP.", "r²SCAN binds monovalent Cu in oxides too weakly against divalent Cu and the metal, by about 0.1 eV for each Cu atom in our test against measurement. So it makes Cu₂O unstable against CuO and Cu, though the real one is stable.", "r²SCAN+U can choose the wrong magnetic order, or give one to a crystal that really has none."], "caution": "The crystal's structure or ground state is in some doubt; see the notes after the results.", "values": {"log_moment_slope_with_log_volume": 0.74, "hydrostatic_bulk_modulus_GPa": 223}, "structure": {"cell": {"a": 7.238}, "sites": [["Tm", "2a", 0, 0, 0], ["Cu", "6b", 0, 0.5, 0.5], ["Mn", "8c", 0.25, 0.25, 0.25], ["O", "24g", 0, 0.1761, 0.2966]], "relaxed_in": "r²SCAN+U (U = 1.7 eV on Mn)", "starting_structure": "a calculated one from the Materials Project"}, "ground_state": {"method": "r²SCAN+U", "program": "our DFT code", "energy_above_hull_meV_per_atom": 17, "magnetic_order_without_4f_moments": "ferrimagnetic"}, "notes_on_the_results": {"notes": ["With 2% less and more volume (steps of 0.02 in ln V), and the shape and atoms relaxed, in the same magnetic order, the pressure changes by +4.67 and −4.24 GPa, which is a bulk modulus of 223 GPa.", "The integral of the spin density's size, which is 0.84 μB per atom, changes by −1.43% when squeezed and by +1.53% when stretched, so d ln m/d ln V is 0.74. The net moment doesn't change.", "The remaining notes are on the crystal's structure and ground state.", "The crystal comes out as a metal with its U, which suits insulators: a U favours moments, and an order of charges or orbitals that would open a gap can be missed."]}, "run_times": {"this_property": ["Our DFT code, r²SCAN+U relaxation in a fixed cell, 3 runs (20 atoms, 8×8×8 k-mesh, spin-polarised): from 23 s (2 steps) to 29 s (3 steps) on 16 vCPUs (AMD EPYC), summing to 79 s."]}}